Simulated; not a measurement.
{"formula": "Ba3Pd2P3", "space_group": "Cmcm", "property": "optical response and colour of a metal", "method": {"name": "r²SCAN+rVV10", "program": "dft", "known_error": "In our tests on 21 metals, its reflectance near 633 nm missed the measured one by 4 percentage points in the median, but by 19 to 28 in copper, TiN and AuAl₂, and in an earlier test by 38 in VN."}, "notes": ["The spectrum is that of independent particles, without local fields or spin–orbit coupling. The free electrons' damping isn't calculated, but taken as 0.1 eV. The transitions between bands are smeared by 0.1 eV, and their lifetimes, which would smooth peaks and dips, are left out.", "A reflectance is a flat surface's at normal incidence, and the colour is that of its mirror reflection in daylight. They and ε are means over polarisations. The film is free-standing and has that mean ε, and the sunlight is AM1.5G. The sphere is far smaller than the wavelength, and a value for a range is a mean over photon energy. The dip is the lowest clear local minimum from 390 to 750 nm, and its place is only rough.", "The lowest plasmon is taken as the first energy at which ε₁ rises through zero with an ε₂ under 2, or under 5 if that zero is sharp. The strongest peak of energy loss can lie far higher. Over 8 eV ε₁ often grazes zero, so the plasmon can be many eV wide, and another zero could have counted. Its energy hasn't been tested against measurement."], "values": {"unscreened_plasma_energy_of_free_electrons_eV": 2.02, "least_unscreened_plasma_energy_over_polarisations_eV": 0.5, "polarisation_of_plasmon_and_onset": "along a", "lowest_plasmon_eV": 11.76, "interband_onset_eV": null, "reflectance_percent": {"450 nm": 33, "550 nm": 33, "633 nm": 32, "650 nm": 33}, "permittivity_at_633_nm": {"ε1": 5.4, "ε2": 7.6}, "dip_in_reflectance": {"wavelength_nm": 500, "reflectance_percent": 30}, "interband_ε2": {"0.5 eV": 9.8, "0.75 eV": 3.8, "1 eV": 5.1, "1.25 eV": 11, "1.5 eV": 10, "2 eV": 7.2, "3 eV": 8.1, "5 eV": 7.0}, "colour_CIELAB": {"L*": 63, "a*": 1, "b*": 0, "C*": 1}, "sunlight_absorbed_by_an_opaque_piece_percent": 64, "daylight_through_a_10_nm_film_percent": 47, "width_of_hyperbolic_range_eV": 0.52, "absorption_of_a_small_sphere_in_water_um2_per_um3": {"400 to 700 nm": 13, "700 to 1350 nm": 5.9}, "mean_interband_ε2_from_800_to_2500_nm": 7.4}, "structure": {"cell": {"a": 4.298, "b": 11.578, "c": 16.11}, "sites": [["Ba", "4c", 0, 0.0418, 0.25], ["Ba", "8f", 0, 0.343, 0.0949], ["Pd", "8f", 0, 0.3704, 0.6182], ["P", "4c", 0, 0.747, 0.25], ["P", "8f", 0, 0.0663, 0.0511]], "relaxed_in": "r²SCAN+rVV10", "starting_structure": "a calculated one from the Alexandria database"}, "ground_state": {"method": "r²SCAN+rVV10", "program": "dft", "energy_above_hull_meV_per_atom": 65, "magnetic_order": "none"}, "notes_on_the_results": {"notes": ["The free electrons' plasma energy is 2.02 eV (3.0 along a, 0.5 along b and 1.7 along c). The plasmon is given for light polarised along a, where the crystal conducts best. That polarisation's ε₁ first rises through zero at 0.92 eV, but with an ε₂ of 3.8 that is too damped to count as a plasmon. With such a loss a zero counts only if its width is under a fifth of its energy, and this one's width is 0.19 eV, which depends on the assumed damping. The lowest zero that is sharp, or has little loss, is the plasmon at 11.76 eV.", "Up to 8 eV, the mean ε₂ of the transitions between bands has local peaks of 12 at 1.4 eV and 9.1 at 3.8 eV. For light polarised along a, the ε₂ of the transitions between bands is already over 1 at 0.3 eV, the lowest energy that is looked at, so no onset is given. A clear window, in which it stays under 1 just above the plasmon, is looked for only where the plasmon lies under 5 eV.", "At 633 nm, depending on the polarisation, it reflects 36% along a, 32% along b and 28% along c, a contrast of 8 points.", "Between 0.5 and 5 eV, a small sphere of it in water absorbs with its most prominent peak at 0.85 eV, where its cross-section for each volume is 8.7 μm² per μm³ and ε is −3.1 + 4.2i for the polarisation that absorbs most. By 5 eV that cross-section has risen further, to 51. The sphere's plasmon needs ε₁ near −3.5 and a small ε₂.", "From 0.3 eV, the lowest energy that is looked at, to 0.82 eV the crystal is hyperbolic: ε₁ is negative for one polarisation and positive for another, and in both larger in size than ε₂. The loss matters least at 0.60 eV, where ε is −21 + 11i along a, 15 + 2.1i along b and −5.1 + 8.7i along c. Its upper end is set by the negative ε₁, and just beyond it ε is −4.1 + 4.3i along a."]}, "run_times": {"this_property": ["r²SCAN+rVV10 single point with independent-particle optics (16 atoms, 160 k-points, 40-point k-mesh for the optics, 243 bands, k·p interpolation between the k-points): 44 s on 16 vCPUs (AMD EPYC)."]}}